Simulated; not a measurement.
{"formula": "ScFe2Ga", "space_group": "Pmma", "property": "magnetic ground state among collinear orders", "method": {"name": "r²SCAN", "program": "dft", "known_error": "On metals of V to Ni other than oxides and halides in our tests, it told rightly whether a magnet has a net moment or is an antiferromagnet in 82 of 96, made strong magnets' net moments 14% too large on average, and gave moments to 13 of 22 that have no magnetic order. Its competing phases and elements may have used any of our builds. Put on one zero, their energies agreed within 0.13 meV per atom in nine of ten, but about one magnetic run in fifty ended in another state."}, "notes": ["The moments are spins alone, and a site's is that within a sphere whose radius is about 0.4 of its atom's shortest bond.", "A label such as Fe1 counts that element's sites, in the structure's order.", "Moments that are too large can reverse the polarisation's sign, as they do in iron.", "r²SCAN puts the magnetic metals Cr, Fe and Co too low in energy beside many of their compounds, so one that has been made can seem unstable, most of all where that element is among its competing phases.", "In our tests r²SCAN made most magnetic metals' net moments too large, a few by over half. A weak moment can be several times too large, and even a large one may not be real."], "caution": "Some of these results are doubtful; see the notes after them.", "values": {"magnetic_order": "ferromagnetic", "kind_of_order_is_decided_in_this_method": false, "net_moment_μB_per_formula_unit": 4.23, "magnetisation_T": 0.8, "site_moments_μB": {"Sc": -0.28, "Fe1": 2.51, "Fe2": 2.47, "Ga": -0.05}, "spin_polarisation_at_fermi_level_percent": -18, "list_of_orders": [{"order": "parallel spins", "energy_meV_per_magnetic_atom": 0}, {"order": "spins opposed in none of the Fe1–Fe1 pairs at 2.42 Å, none of the Fe1–Fe2 pairs at 2.42 Å, none of the Fe2–Fe2 pairs at 2.79 Å and all at 5.63 Å", "energy_meV_per_magnetic_atom": 4.5}, {"order": "spins opposed in half of the Fe1–Fe1 pairs at 2.42 Å, 1/4 of the Fe1–Fe2 pairs at 2.42 Å, half of the Fe2–Fe2 pairs at 2.79 Å and half at 5.63 Å", "energy_meV_per_magnetic_atom": 142}, {"order": "spins opposed in all of the Fe1–Fe1 pairs at 2.42 Å, half of the Fe1–Fe2 pairs at 2.42 Å, none of the Fe2–Fe2 pairs at 2.79 Å and none at 5.63 Å", "energy_meV_per_magnetic_atom": 240}]}, "structure": {"cell": {"a": 4.832, "b": 3.948, "c": 6.479}, "sites": [["Sc", "2e", 0.25, 0, 0.3127], ["Fe", "2b", 0, 0.5, 0], ["Fe", "2e", 0.25, 0, 0.8921], ["Ga", "2f", 0.25, 0.5, 0.6495]], "relaxed_in": "r²SCAN", "starting_structure": "a calculated one from the Alexandria database"}, "ground_state": {"method": "r²SCAN", "program": "dft", "energy_above_hull_meV_per_atom": 70}, "notes_on_the_results": {"notes": ["By their coarse meshes of k-points, the list's energies can be several meV off.", "The polarisation is averaged over about 0.1 eV, and is negative since it favours the minority spin.", "The magnetic order is undecided, since the lowest states are too close to rank with confidence. One of them has opposed spins and no net moment, and the values are for another. The opposed moments on Sc are too small to count in the order's name, and over 0.5 μB they would make it ferrimagnetic.", "This is the lowest state found from 20 collinear starts. The list's distances and energies, per Fe, are from rougher runs with fewer k-points, on the structure relaxed from parallel spins. With the two compared states relaxed and with the full k-points, the best other state lies 3.4 meV per Fe higher. The list leaves out further states, from +177 up."]}}